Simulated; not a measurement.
{"formula": "Ag3GeS4", "space_group": "I-42m", "property": "plasma frequency and Fermi velocity", "method": {"name": "r²SCAN", "program": "The DFT code and BoltzTraP2 26.3.1", "known_error": "In our tests on 28 metals, its plasma frequencies missed the measured ones by 13% in the median and were mostly too high, most of all in the magnets Fe and FeSn, at 1.7 and 2.6 times the measured."}, "notes": ["BoltzTraP2 interpolated the bands from 114 irreducible k-points. The sums over the Fermi surface are at 300 K, without spin–orbit coupling. The plasma frequency is Drude's, unscreened. All electrons are taken to have one mean free path λ, which isn't calculated. Correlations that make electrons heavier are left out."], "structure": {"cell": {"a": 5.663, "c": 11.154}, "sites": [["Ag", "2a", 0, 0, 0], ["Ag", "4d", 0, 0.5, 0.25], ["Ge", "2b", 0, 0, 0.5], ["S", "8i", 0.2275, 0.2275, 0.3843]], "relaxed_in": "r²SCAN", "starting_structure": "a calculated one from the Open Quantum Materials Database"}, "values": {"plasma_frequency_eV": 2.18, "rms_fermi_velocity_1e5_m_per_s": 1.99, "resistivity_times_mean_free_path_1e-16_ohm_m2": 22.3, "lowest_plasma_frequency_eV": 2.05, "highest_plasma_frequency_eV": 2.25, "resistivity_times_mean_free_path_along_best_axis_1e-16_ohm_m2": 19.7, "resistivity_times_mean_free_path_along_worst_axis_1e-16_ohm_m2": 30.5}, "ground_state": {"method": "r²SCAN", "program": "dft", "energy_above_hull_meV_per_atom": 32, "magnetic_order": "none"}, "notes_on_the_results": {"notes": ["The plasma frequency is 2.25 eV in the ab plane and 2.05 along c, with a root mean square of 2.18. On their own k-mesh, these sums have 1.02 states per eV and atom at the Fermi level.", "The resistivity times λ is 19.7 × 10⁻¹⁶ Ω m² in the ab plane and 30.5 along c, with a harmonic mean of 22.3."]}, "run_times": {"this_property": ["r²SCAN single point with band energies, 2 runs (8 atoms, 245 k-points): 19 s (bands at 50 k-points) and 26 s (bands at 114 k-points) on 4 vCPUs (AMD EPYC).", "r²SCAN single point with band energies (8 atoms, 245 k-points, bands at 320 k-points): 20 s on 16 vCPUs (AMD EPYC).", "BoltzTraP2, band interpolation and Boltzmann transport, 2 runs (8 atoms, 3 bands): 4 s (50 irreducible k-points) and 4 s (114 irreducible k-points) on 4 vCPUs (AMD EPYC).", "Together these used 8.9 vCPU-minutes."]}}